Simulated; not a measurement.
{"formula": "SrAl2GeO6", "space_group": "C2/c", "property": "point defect", "of": {"defect": "La on Sr's site"}, "method": {"name": "r²SCAN supercell at one k-point, searched from several starting structures in PBEsol, corrected for its size, and set against HSE06's band edges", "program": "VASP 6.6.1, with our DFT code for the band edges and the permittivity, and pydefect 0.10.1 for the correction"}, "notes": ["Charges from +1 to −1 were calculated, in a supercell of 80 atoms whose images lie 10.2 Å apart. There, at one mean-value k-point, away from Γ, VASP relaxed twelve defect structures with PBEsol, and then, with r²SCAN, the best at each charge that the defect held. A relaxation stops, often at its first step in the second functional, once it is predicted to gain under 4 meV more in the first or 8 meV in the second, and that gain is counted. One that runs out of steps may have up to 50 meV left. The size correction (after Kumagai and Oba) uses a static permittivity of 6.3 to 8.3 by axis.", "Where La has a partly filled d or f shell, its levels are less sure, since r²SCAN misplaces such a shell.", "This La has its usual valence at a charge of +1, so at −1 the last electrons may be trapped on the host's atoms beside it. Only the nearest neighbours are listed, so longer bonds may be left out. HSE06 often makes so wide a gap too narrow, by a few tenths of an eV or, in the widest, by over 2 eV, so levels may lie further from one edge or both than is given, and one just inside the true gap may be missed. The edges' error also passes into the formation energies of charged states, and of those with a shallow or localised carrier.", "The remaining notes are on the crystal's structure and ground state.", "The gap in r²SCAN is typically 20 to 30% too narrow, by our tests."], "caution": "Some of these results are doubtful; see the notes after them.", "values": {"host_band_gap_eV": 5.61, "stable_charges": [1], "further_charges_may_be_stable": true, "transition_levels": [], "formation_energy_with_fermi_level_at_valence_band_top_eV": {"+1": -2.98}, "formation_energy_with_fermi_level_in_mid_gap_eV": -0.17, "growth_for_these_energies": {"favours_the_defect": "most", "chemical_potentials_from_elements_at_0_K_eV": {"La": -5.52, "Sr": -4.11}, "in_equilibrium_with": ["the phases into which the crystal would decompose, in its place", "elemental Ge", "solid SrAl₁₂O₁₉ from the Materials Project", "solid Sr₂Al₂GeO₇ (structure by analogy)", "solid Sr₃Al₂Ge₄O₁₄ from our own calculations", "solid LaAlO₃ from the Materials Project"]}}, "structure": {"cell": {"a": 9.625, "b": 10.931, "c": 5.618, "beta": 110.07}, "sites": [["Sr", "4e", 0, 0.1542, 0.25], ["Al", "8f", 0.2362, 0.08, 0.8419], ["Ge", "4e", 0, 0.6947, 0.25], ["O", "8f", 0.0779, 0.3739, 0.0439], ["O", "8f", 0.1354, 0.2117, 0.698], ["O", "8f", 0.179, 0.0229, 0.0849]], "relaxed_in": "r²SCAN", "starting_structure": "a calculated one from the Alexandria database"}, "ground_state": {"method": "r²SCAN", "program": "our DFT code", "energy_above_hull_meV_per_atom": 60, "magnetic_order": "none"}, "notes_on_the_results": {"notes": ["Aligned by the mean electrostatic potential, HSE06's valence-band top lies 0.83 eV below r²SCAN's, and its conduction-band bottom 0.29 eV above r²SCAN's, whose gap is 4.49 eV with the supercell's settings. Unless it is said below, a deep level stays put while those edges move, so its depth changes by that edge's shift.", "At a charge of +1, it has 8 O at 2.43 to 2.80 Å, where Sr had 8 O at 2.49 to 2.88 Å. At a charge of −1, it has 8 O at 2.20 to 2.88 Å, where Sr had 8 O at 2.49 to 2.88 Å, and one O atom has moved 1.9 Å off its site.", "These energies put the crystal 60 meV per atom above its competing phases of other formulas, so it is taken as level with them, which narrows the chemical potentials' range or fixes them.", "The following capture's numbers are only for information, and aren't settled, since the energy of one of its two charges isn't. At a charge of −1 the defect can capture a hole from the valence-band top, which frees 4.04 eV. The atoms then move, by 10.5 amu^½ Å in mass-weighted distance, and give 2.23 eV to phonons, so the emission peaks at 1.81 eV. Of that relaxation, 0.38 eV is the correction for the cell's size, mostly for the ions' polarisation beyond it. The motion and its forces are only those within the cell. By the forces that set off that motion, the phonons' mean energy is 42 meV, and so the Huang–Rhys factor is 53. That makes the band 0.72 eV wide at half its height in the cold, and 0.88 eV at 300 K. The two states' parabolas cross 0.37 eV up, which is the classical barrier to capture without light. Any error in HSE06's gap passes into these energies. This capture is at the level (0/−1), 4.04 eV above the valence-band top and 1.57 eV below the conduction-band bottom. That isn't among the levels above, since the state at a charge of 0 misses being stable by 0.35 eV where it comes nearest. In that state, with one unpaired electron and 84% of the atoms' spin on one Ge and two O, it has 8 O at 2.36 to 2.83 Å, where Sr had 8 O at 2.49 to 2.88 Å.", "At a charge of −1, but for the move of the conduction-band bottom to HSE06's, electrons are bound hardly more deeply than in the perfect crystal, if at all, and may lie on the host. So that charge isn't counted. Whether a charge more negative than +1 is stable isn't known, since that turns on an energy that this method can't give.", "These numbers aren't settled, and are only for information. With the Fermi level at the valence-band top, the formation energy came out at 1.75 eV at a charge of 0 and 5.79 eV at −1. Counted from the valence-band top, the runs put the level (+1/−1) at 4.38 eV.", "O₂ is taken as no richer than at 1000 K and 1 bar, and all else is at 0 K. With the Fermi level less than 2.98 eV above the valence-band top its energy is below zero, so it would form until it had pushed the Fermi level back. No growth is in equilibrium with so unstable a crystal. Its own atoms' chemical potentials are on average 0.06 eV higher than those that are used, and one element's may be many times that, which would shift the formation energies, but not the levels."], "on_the_method": {"known_error": "Twenty donors' levels were 0.15 eV from measured ones on average, but the seven deeper than 0.1 eV were 0.4 off and the worst 1.4; formation energies were 0.5 eV off for Schottky and Frenkel pairs, nearly all in halides, and a like calculation of neutral oxygen vacancies was 0.8 eV off."}}, "run_times": {"this_property": ["Our DFT code, r²SCAN single point (20 atoms, 36 k-points): 25 s on 4 vCPUs (Intel Xeon).", "Our DFT code, HSE06 single point (20 atoms, 24 k-points): 62 s on 16 vCPUs (Intel Xeon).", "Our DFT code, r²SCAN single point with band energies (20 atoms, 75 k-points, bands at 4 k-points): 32 s on 4 vCPUs (Intel Xeon).", "Our DFT code, r²SCAN DFPT Γ-point phonons, permittivity and Born charges with their ground state (20 atoms, 36 k-points, further k-points of its own for the field's response): 82 s on 16 vCPUs (Intel Xeon).", "pydefect, finite-size charge corrections, 12 runs: 2 to 3 s each on 4 vCPUs, summing to 27 s.", "Its runs, timed or not, include those on the perfect crystal, and any on an element, but not those behind its hull of competing phases."]}}